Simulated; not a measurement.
{"material": "amorphous SiO₂/largely crystalline HfO₂ with an oxide layer of Tl, at 10.9×10¹⁴ cations/cm²", "family": "thinner and thicker dipole layers between amorphous silica and largely crystalline hafnia", "design": {"dopant": "Tl", "codopant": null, "share": 50, "cations": 12}, "added_cations_1e14_per_cm2": {"Tl": 10.88}, "method": "Learned potentials made this structure. NEP89 quenched the two films, and PET-MAD relaxed them, and then, with every mass set to 25 u, melted the middle of the stack at 5000 K, held it at 3200 K for 4.5 ps, cooled it to 1400 K in 9 ps and then to 100 K, and relaxed it. r²SCAN at 500 eV (PAW, Γ point, dipole correction) then relaxed it for up to 12 steps, towards 0.12 eV/Å. Atoms tagged 0 stayed where the potentials put them, and those tagged 2 moved as one body. The undoped stacks' and crystalline oxides' values were calculated beforehand in the DFT code, with the same PAW files. A threshold shift is the vacuum step of a blank, which is the same stack with a layer of HfO₂, less this stack's. The blank's layer has as many cations as this one. What HSE06 adds to the blank is taken from a blank with eight. No cell was tested for whether bonds still join the silica to the hafnia.", "check_against_measurements": "At this dose the method failed its check. With La, Al and Y, mean shifts from the blank were 0.37 V off, where predicting no shift gives 0.29, though the three came out in the measured order. From the stack with no layer, which wasn't the check's zero, they were 0.20 V off. The measured values were interpolated or scaled from other doses, and the other elements and quantities are unchecked at this one. No measured shift was compared for Tl.", "limits": "There is no silicon channel, gate metal or fixed charge, and the layer was put at the interface by hand. The potentials have no explicit long-range electrostatics. PET-MAD's energies favour large dipoles more than r²SCAN's do, so it probably exaggerates differences between layers. The slab's free faces can set its gap. The melt's height is fixed by an assumed volume for each oxide, which the added thickness mostly repeats.", "note": "This is one small glass. Its step scatters from glass to glass by 0.6 to 1.2 V, depending on the layer, so only the mean of many is a prediction. A state's shares are as the DFT code divides it among the atoms, and another division would give other shares.", "zero_of_the_shifts": "The blank only adds HfO₂ to HfO₂, which should shift nothing, yet its vacuum step lies 0.41 ± 0.05 V from that of the stack with no layer, for an unknown cause. So the zero of these shifts is unsure by about that much, and those from the blank were mostly more negative than the measured ones.", "threshold_shift_of_all_cells_V": {"mean": -1.462, "standard_error": 0.076, "cells": 119, "mean_from_the_stack_with_no_layer": -1.042}, "r2SCAN": {"vacuum_step_hafnia_less_silica_eV": 0.2, "slab_gap_eV": 2.637, "highest_filled_state_shares": {"O": 0.64, "Si": 0.0, "Hf": 0.03, "Tl": 0.33}, "lowest_empty_state_shares": {"O": 0.28, "Si": 0.02, "Hf": 0.01, "Tl": 0.68}, "threshold_shift_V": -1.269, "largest_force_left_eV_per_angstrom": 0.846, "dopants": {"Tl": {"effective_coordination_number": 2.81, "oxygen_bond_angstrom": 2.539, "share_of_its_oxygens_on_Si": 0.33, "share_of_its_oxygens_on_Hf": 0.67}}, "Si_O_Si_bridges": 46, "oxygens_on_one_Si": 4, "O_O_bonds": 0}, "HSE06_on_that_structure": {"vacuum_step_hafnia_less_silica_eV": 0.168, "slab_gap_eV": 3.229}, "structure_from_the_learned_potentials": {"cell_angstrom": [10.5, 10.5, 30.0], "elements": "O O Si O Si O Si O O O O Si O Si O O Si O O O O O O Si O O O O Si O O O Si Si Si O O Si O O Si O Si O O Si Si O O Si O Si Si O Si Si O O O O O O O O O O O Si O O Si Si O O Hf Hf O O O Hf Hf O O O O Hf Hf O Hf O Hf Hf O O O O O O O Hf Hf O O O O O O O O O Hf Hf O O O Hf Hf O O Hf O Hf O O O O Hf O Hf Hf O Hf Hf O O O O O Hf O Hf O O O Tl Tl O Tl Tl O Tl O Tl Tl Tl O O Tl Tl O Tl Tl", "tags": "000011001110110101010000001100001000010110110011101011110100011001001010111221221112122122212111212211112111122112121222212221112221122212121221111111111111111111", "positions_angstrom": [[2.664, 7.051, 7.256], [5.564, 3.476, 7.728], [6.219, 0.589, 6.757], [2.446, 10.055, 8.667], [4.341, 4.077, 11.585], [7.13, 9.758, 10.033], [6.163, 3.412, 6.227], [1.375, 8.033, 5.223], [7.633, 8.302, 12.284], [6.718, 6.577, 9.866], [10.203, 7.484, 11.952], [8.824, 4.387, 7.045], [5.01, 5.583, 11.735], [5.207, 1.349, 11.623], [7.292, 1.156, 7.87], [1.091, 3.198, 9.828], [5.41, 6.345, 5.734], [4.066, 6.997, 9.657], [6.736, 7.254, 5.424], [0.062, 10.412, 9.716], [0.376, 8.959, 7.475], [8.032, 5.595, 7.725], [9.531, 3.603, 8.285], [0.558, 3.048, 8.307], [3.46, 4.846, 8.306], [6.916, 9.828, 6.023], [3.708, 0.83, 11.597], [6.001, 1.551, 10.195], [0.179, 8.973, 5.876], [4.008, 6.889, 5.039], [3.392, 2.081, 8.328], [5.607, 4.732, 5.41], [1.206, 4.206, 11.135], [7.649, 8.38, 6.215], [3.836, 6.4, 8.183], [9.908, 4.815, 5.904], [5.872, 1.86, 5.76], [9.203, 8.546, 12.734], [5.21, 6.528, 7.332], [1.158, 8.119, 9.823], [9.935, 0.628, 11.019], [7.77, 8.082, 7.825], [5.318, 6.805, 10.669], [9.311, 6.819, 9.615], [9.162, 8.438, 5.577], [3.307, 0.58, 7.705], [7.926, 6.805, 8.776], [9.417, 10.011, 12.084], [0.043, 4.196, 12.235], [0.934, 4.253, 5.799], [2.727, 4.074, 11.83], [4.21, 3.451, 8.591], [7.284, 0.825, 9.507], [6.144, 0.147, 12.336], [0.985, 9.42, 8.874], [6.61, 9.295, 11.52], [0.987, 2.714, 5.177], [4.656, 3.64, 10.099], [1.383, 4.032, 7.328], [1.86, 5.415, 5.166], [4.829, 0.07, 7.453], [0.361, 1.566, 11.87], [8.615, 1.389, 10.296], [2.594, 0.757, 6.25], [7.766, 3.491, 6.245], [5.133, 2.862, 12.401], [0.278, 0.039, 5.37], [2.464, 6.873, 5.636], [5.329, 8.266, 11.405], [0.528, 1.597, 7.559], [0.176, 7.009, 10.469], [1.073, 1.298, 6.029], [2.155, 8.737, 19.233], [7.245, 9.003, 19.866], [8.84, 5.052, 20.898], [2.485, 8.712, 24.54], [1.015, 8.715, 23.146], [3.716, 0.912, 15.897], [8.986, 8.723, 22.939], [2.487, 1.71, 24.539], [8.862, 8.55, 20.855], [9.863, 10.465, 21.251], [7.706, 6.708, 20.705], [1.34, 10.464, 24.96], [4.448, 1.319, 18.887], [2.486, 5.208, 24.537], [10.403, 3.462, 23.424], [4.913, 5.576, 19.158], [7.74, 5.214, 24.524], [3.784, 6.961, 24.91], [5.149, 6.963, 23.434], [2.891, 1.562, 17.513], [3.783, 10.461, 24.915], [7.591, 3.59, 20.78], [10.124, 8.765, 19.336], [2.041, 3.31, 17.155], [8.986, 1.713, 22.942], [8.991, 5.506, 15.628], [1.018, 5.211, 23.141], [5.147, 10.462, 23.437], [6.173, 7.167, 19.438], [4.907, 10.455, 21.216], [2.309, 10.41, 21.104], [4.804, 8.656, 19.132], [3.732, 8.716, 22.954], [9.993, 1.603, 19.205], [10.208, 6.89, 21.185], [4.366, 3.457, 21.151], [2.472, 7.047, 21.099], [6.261, 8.714, 23.141], [5.15, 3.462, 23.434], [3.702, 5.386, 20.767], [10.189, 3.484, 21.276], [6.264, 1.711, 23.147], [9.442, 4.854, 18.917], [10.405, 6.963, 23.423], [3.561, 8.754, 20.815], [9.036, 6.966, 24.892], [6.593, 10.46, 24.959], [7.738, 8.714, 24.526], [8.989, 5.215, 22.939], [9.166, 6.136, 17.405], [1.339, 3.463, 24.961], [9.035, 10.465, 24.902], [3.736, 1.709, 22.953], [2.034, 5.204, 19.506], [0.877, 0.01, 19.632], [0.518, 6.816, 17.62], [7.741, 1.712, 24.53], [10.401, 10.465, 23.427], [3.784, 3.458, 24.91], [6.005, 10.417, 19.053], [8.806, 1.86, 20.821], [6.264, 5.214, 23.14], [6.594, 3.466, 24.955], [1.342, 6.96, 24.955], [4.987, 7.037, 21.281], [9.034, 3.464, 24.895], [1.053, 7.114, 19.589], [3.735, 5.209, 22.954], [3.647, 1.563, 20.85], [1.017, 1.714, 23.145], [6.595, 6.964, 24.954], [6.636, 10.405, 17.24], [0.717, 3.483, 18.947], [6.01, 1.27, 15.384], [7.236, 1.195, 19.895], [8.313, 4.005, 10.92], [3.175, 5.441, 17.015], [9.348, 8.316, 14.29], [2.8, 9.164, 11.962], [1.434, 0.244, 17.656], [2.474, 1.792, 13.612], [9.002, 10.12, 16.824], [7.089, 7.084, 14.948], [2.069, 1.895, 19.646], [7.405, 6.942, 17.819], [9.797, 2.49, 13.835], [2.427, 8.861, 16.462], [1.117, 5.71, 10.481], [6.395, 3.414, 18.621], [0.494, 6.164, 14.366]]}, "structure_after_r2SCAN": {"cell_angstrom": [10.5, 10.5, 30.0], "elements": "O O Si O Si O Si O O O O Si O Si O O Si O O O O O O Si O O O O Si O O O Si Si Si O O Si O O Si O Si O O Si Si O O Si O Si Si O Si Si O O O O O O O O O O O Si O O Si Si O O Hf Hf O O O Hf Hf O O O O Hf Hf O Hf O Hf Hf O O O O O O O Hf Hf O O O O O O O O O Hf Hf O O O Hf Hf O O Hf O Hf O O O O Hf O Hf Hf O Hf Hf O O O O O Hf O Hf O O O Tl Tl O Tl Tl O Tl O Tl Tl Tl O O Tl Tl O Tl Tl", "tags": "000011001110110101010000001100001000010110110011101011110100011001001010111221221112122122212111212211112111122112121222212221112221122212121221111111111111111111", "positions_angstrom": [[2.664, 7.051, 7.256], [5.564, 3.476, 7.728], [6.219, 0.589, 6.757], [2.446, 10.055, 8.667], [4.346, 4.129, 11.568], [7.165, 9.857, 10.064], [6.163, 3.412, 6.227], [1.375, 8.033, 5.223], [7.682, 8.433, 12.34], [6.715, 6.606, 9.864], [10.213, 7.538, 11.927], [8.824, 4.387, 7.045], [4.994, 5.638, 11.71], [5.314, 1.469, 11.502], [7.292, 1.156, 7.87], [1.126, 3.172, 9.801], [5.41, 6.345, 5.734], [4.077, 7.028, 9.636], [6.736, 7.254, 5.424], [0.058, 10.239, 9.741], [0.376, 8.959, 7.475], [8.032, 5.595, 7.725], [9.531, 3.603, 8.285], [0.558, 3.048, 8.307], [3.46, 4.846, 8.306], [6.916, 9.828, 6.023], [3.897, 0.96, 11.138], [6.302, 1.809, 10.238], [0.179, 8.973, 5.876], [4.008, 6.889, 5.039], [3.392, 2.081, 8.328], [5.607, 4.732, 5.41], [1.22, 4.137, 11.133], [7.649, 8.38, 6.215], [3.836, 6.4, 8.183], [9.908, 4.815, 5.904], [5.872, 1.86, 5.76], [9.269, 8.61, 12.778], [5.21, 6.528, 7.332], [1.237, 7.996, 9.76], [10.076, 0.598, 11.021], [7.77, 8.082, 7.825], [5.317, 6.884, 10.676], [9.314, 6.834, 9.604], [9.162, 8.438, 5.577], [3.307, 0.58, 7.705], [7.927, 6.802, 8.785], [9.503, 10.102, 12.181], [0.099, 4.038, 12.267], [0.934, 4.253, 5.799], [2.74, 4.1, 11.816], [4.21, 3.451, 8.591], [7.431, 0.901, 9.521], [6.148, 0.253, 12.316], [1.032, 9.329, 8.877], [6.623, 9.375, 11.555], [0.987, 2.714, 5.177], [4.654, 3.661, 10.091], [1.383, 4.032, 7.328], [1.86, 5.415, 5.166], [4.829, 0.07, 7.453], [0.696, 1.426, 11.767], [8.82, 1.416, 10.258], [2.594, 0.757, 6.25], [7.766, 3.491, 6.245], [5.172, 2.934, 12.388], [0.278, 0.039, 5.37], [2.464, 6.873, 5.636], [5.367, 8.329, 11.405], [0.528, 1.597, 7.559], [0.175, 6.997, 10.467], [1.073, 1.298, 6.029], [3.164, 9.184, 18.687], [8.339, 9.469, 19.354], [9.964, 5.587, 20.34], [3.462, 9.173, 24.016], [1.991, 9.176, 22.622], [4.966, 1.167, 15.626], [9.962, 9.184, 22.415], [3.464, 2.171, 24.015], [9.966, 9.016, 20.322], [10.96, 10.876, 20.731], [8.731, 7.181, 20.265], [2.316, 10.924, 24.436], [5.583, 1.939, 18.536], [3.463, 5.669, 24.013], [11.379, 3.922, 22.9], [6.113, 5.968, 18.665], [8.716, 5.674, 24.0], [4.761, 7.421, 24.386], [6.126, 7.423, 22.91], [4.056, 2.042, 17.169], [4.759, 10.922, 24.391], [8.908, 4.102, 19.659], [11.12, 9.106, 18.697], [3.649, 3.652, 16.203], [9.962, 2.173, 22.418], [10.118, 5.794, 15.527], [1.994, 5.671, 22.617], [6.123, 10.923, 22.912], [7.24, 7.656, 18.979], [5.84, 10.926, 20.726], [3.283, 10.866, 20.539], [5.869, 9.176, 18.673], [4.708, 9.177, 22.43], [10.857, 1.725, 18.558], [11.279, 7.393, 20.735], [5.369, 3.925, 20.682], [3.457, 7.456, 20.544], [7.238, 9.174, 22.616], [6.127, 3.922, 22.909], [4.753, 5.83, 20.183], [11.182, 3.978, 20.788], [7.24, 2.171, 22.623], [10.872, 6.193, 18.581], [11.381, 7.423, 22.898], [4.523, 9.197, 20.276], [10.013, 7.426, 24.368], [7.57, 10.921, 24.434], [8.715, 9.174, 24.001], [9.966, 5.675, 22.415], [10.351, 7.088, 16.865], [2.316, 3.923, 24.436], [10.011, 10.926, 24.378], [4.712, 2.17, 22.429], [3.277, 5.712, 18.769], [1.921, 0.421, 18.996], [1.793, 7.509, 16.813], [8.717, 2.172, 24.006], [11.378, 10.926, 22.903], [4.76, 3.918, 24.385], [7.075, 10.973, 18.797], [9.947, 2.329, 20.207], [7.24, 5.674, 22.615], [7.571, 3.926, 24.431], [2.318, 7.42, 24.431], [5.967, 7.492, 20.754], [10.01, 3.925, 24.371], [2.118, 7.417, 18.969], [4.712, 5.669, 22.429], [4.556, 2.058, 20.349], [1.994, 2.174, 22.621], [7.572, 7.425, 24.429], [7.811, 11.193, 17.003], [1.379, 3.875, 17.505], [7.082, 1.473, 14.904], [8.209, 1.659, 19.825], [8.266, 3.988, 11.387], [4.352, 5.949, 16.524], [9.489, 8.36, 14.321], [2.504, 9.875, 12.07], [2.53, 0.754, 17.044], [3.27, 1.932, 14.202], [9.999, 10.523, 16.504], [7.822, 6.628, 14.977], [3.043, 2.393, 19.037], [8.392, 7.466, 17.301], [10.578, 2.272, 13.929], [3.454, 9.208, 15.919], [1.026, 5.642, 10.512], [7.471, 3.968, 17.806], [1.373, 6.194, 13.979]]}, "run_times": ["melt and quench of 2 cells with the learned potential PET-MAD, 64 runs (162 atoms): 2,665 to 5,609 s each on 4 vCPUs (AMD EPYC, Intel Xeon).", "r²SCAN relaxation, 119 runs (162 atoms): 107 to 829 s each on 16 vCPUs (AMD EPYC, Intel Xeon).", "HSE06 single point, 4 runs (162 atoms): 426 to 900 s each on 16 vCPUs (AMD EPYC, Intel Xeon)."]}